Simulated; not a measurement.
{"formula": "Ba4AgGa", "space_group": "P4/mmm", "property": "relaxed structure and formation energy", "method": {"name": "r²SCAN+rVV10", "program": "dft", "known_error": "On layered crystals in our tests, it missed measured formation enthalpies by 0.08 eV per atom and volumes by 1.9% on average. Its competing phases and elements may have used any of our builds. Put on one zero, their energies agreed within 0.13 meV per atom in nine of ten, but about one magnetic run in fifty ended in another state."}, "notes": ["A learned potential took the relaxation's first steps, and DFT finished it. No distortion of lower symmetry was looked for, except any that an order of spins or orbitals brings, so the crystal may be unstable against one.", "The hull is built from a list of measured and predicted phases of these elements, in the same method. Most of those were relaxed by a learned potential and then loosely by DFT, which in a few left the potential's cell as it was.", "In our tests the cohesive energies of 22 transition metals missed by 0.4 eV per atom on average, and a compound carries its elements' errors in proportion.", "The states at the Fermi level are averaged over about 0.1 eV.", "A label such as Ba1 counts that element's sites, in the structure's order.", "The formation energy is relative to bcc Ba, fcc Ag and α-Ga.", "Our list of phases has no other structure of this formula, so none was compared.", "r²SCAN+rVV10 can give a metal moments that are too large, or that the real one lacks, and can choose the wrong order."], "structure": {"cell": {"a": 4.11, "c": 15.22}, "sites": [["Ba", "2g", 0, 0, 0.3761], ["Ba", "2h", 0.5, 0.5, 0.1264], ["Ag", "1a", 0, 0, 0], ["Ga", "1d", 0.5, 0.5, 0.5]], "relaxed_in": "r²SCAN+rVV10", "before_relaxation": {"source": "a calculated one from the Alexandria database", "space_group": "P4/mmm", "cell": {"a": 4.177, "c": 15.155}, "sites": [["Ba", "2g", 0, 0, 0.374], ["Ba", "2h", 0.5, 0.5, 0.129], ["Ag", "1a", 0, 0, 0], ["Ga", "1d", 0.5, 0.5, 0.5]]}}, "values": {"formation_energy_eV_per_atom": -0.239, "energy_above_hull_meV_per_atom": 14, "cohesive_energy_eV_per_atom": 2.76, "band_gap_eV": 0.0, "states_at_fermi_level_per_eV_per_atom": 0.73, "unenhanced_sommerfeld_coefficient_mJ_per_K2_per_mol_of_atoms": 1.71, "density_g_per_cm3": 4.69, "volume_Å3_per_atom": 42.86, "magnetic_order": "antiferromagnetic", "kind_of_order_is_decided_in_this_method": true, "net_moment_μB_per_formula_unit": 0.0, "dimensions_of_bonding": 2, "is_polar": false, "nearest_neighbours_Å": {"Ba–Ga": 3.46, "Ba–Ag": 3.49}, "neighbours": {"Ba1": "4 Ga at 3.46 Å and 5 Ba (1 at 3.77 and 4 at 4.11 Å)", "Ba2": "4 Ag at 3.49 Å and 5 Ba (1 at 3.85 and 4 at 4.11 Å)", "Ag": "8 Ba at 3.49 Å [cube]", "Ga": "8 Ba at 3.46 Å [cube]"}, "lowest_mixture_of_other_formulas": [{"formula": "Ba3Ga2", "space_group": "C2/c", "share_of_atoms": 0.417, "formation_energy_eV_per_atom": -0.416, "structure_is_by_analogy": true}, {"formula": "BaAg", "space_group": "Pnma", "share_of_atoms": 0.333, "formation_energy_eV_per_atom": -0.242, "structure_is_from": "the Materials Project"}, {"formula": "Ba", "share_of_atoms": 0.25}], "energy_above_that_mixture_meV_per_atom": 14}, "notes_on_the_results": {"notes": ["The strongest bonds, judged by their lengths, form layers, and the shortest contact between those is Ba–Ba at 4.78 Å.", "The relaxed crystal is itself among the listed phases, one from Alexandria."]}, "run_times": {"relaxation_and_ground_state": ["The learned potential PET-MAD, first guess at the structure, which DFT may not use (6 atoms): 15 s on 4 vCPUs (AMD EPYC).", "r²SCAN+rVV10 single point, 5 runs (6 atoms): from 8 s (144 k-points, light settings) to 31 s (288 k-points, spin-polarised, light settings) on 4 vCPUs (AMD EPYC), summing to 94 s.", "r²SCAN+rVV10 single point, 7 runs (spin-polarised, light settings): from 19 s (12 atoms, 72 k-points) to 34 s (24 atoms, 72 k-points) on 16 vCPUs (AMD EPYC), summing to 3.0 min.", "r²SCAN+rVV10 relaxation, 6 runs (spin-polarised): from 18 s (6 atoms, 243 k-points, 5 steps) to 1.9 min (24 atoms, 144 k-points, 4 steps) on 16 vCPUs (AMD EPYC), summing to 4.7 min.", "r²SCAN+rVV10 single point with band energies (12 atoms, 288 k-points, bands at 70 k-points, spin-polarised): 51 s on 16 vCPUs (AMD EPYC).", "Together these used 2.4 vCPU-hours."]}}